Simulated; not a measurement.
{"formula": "BaFe4As12", "space_group": "Im-3", "property": "Bader charges", "method": {"name": "r²SCAN, with Bader's analysis of the density", "program": "our DFT code", "known_error": "In our tests on over 100 crystals, our DFT code's and VASP's mean charges of an element differed by 0.01 e in the median, and by about 0.3 e at most, in perchlorates, where our DFT code's match a calculation with all the electrons."}, "notes": ["Sites are numbered by element in the order of the structure's list, and are given only where an element's atoms differ by 0.05 e or more.", "A range is over the atoms of one site, which the magnetic order or its distortion makes unlike.", "A Bader charge is not an oxidation state: in a salt it's usually smaller, and in an alloy it also counts how the atoms share the space.", "Our own script averages the atoms' charges, and gives any maximum of the density on a bond between two like atoms of a non-metal or metalloid to those atoms.", "Electrons between the atoms, as in an electride, count as an atom's unless the density has a maximum there.", "The remaining notes are on the crystal's structure and ground state.", "r²SCAN puts the magnetic metals Cr, Fe and Co too low in energy beside many of their compounds, so one that has been made can seem unstable, most of all where that element is among its competing phases.", "r²SCAN can give a metal moments that are too large, or that the real one lacks, and can choose the wrong order."], "caution": "The crystal's structure or ground state is in some doubt; see the notes after the results.", "structure": {"cell": {"a": 8.396}, "sites": [["Ba", "2a", 0, 0, 0], ["Fe", "8c", 0.25, 0.25, 0.25], ["As", "24g", 0, 0.1536, 0.3482]], "relaxed_in": "r²SCAN", "starting_structure": "a calculated one from the Alexandria database"}, "values": {"mean_charges_e": {"Ba": 1.24, "Fe": 0.32, "As": -0.21}, "charges_of_unlike_sites_e": {"Fe": {"from": 0.26, "to": 0.39}, "As": {"from": -0.25, "to": -0.17}}, "mean_basin_volumes_Å3": {"Ba": 21.3, "Fe": 11.5, "As": 19.1}}, "ground_state": {"method": "r²SCAN", "program": "our DFT code", "energy_above_hull_meV_per_atom": 27, "magnetic_order": "antiferromagnetic", "kind_of_order_is_decided_in_this_method": false}, "notes_on_the_results": {"notes": ["The remaining notes are on the crystal's structure and ground state.", "The magnetic order is undecided, since a last start reached a state below the one that is given, and no other orders were tried there.", "Relaxed from the opposed order's symmetrised structure and larger moments, the crystal reaches a state with parallel spins that lies 7.2 meV per magnetic atom below the state that is given. So it would distort, and the values are the undistorted crystal's.", "In its magnetic order, a distortion strains the crystal by up to 0.6% and shifts atoms by up to 0.05 Å, which is averaged out in the structure that is given.", "The ground state's bands, in r²SCAN, touch or overlap only slightly, and that functional can close a real gap."]}, "run_times": {"this_property": ["Our DFT code, r²SCAN single point with Bader charges (34 atoms, 144 k-points, spin-polarised): 99 s on 16 vCPUs (Intel Xeon)."]}}